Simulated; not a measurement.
{"formula": "V5As3", "space_group": "I4/mcm", "property": "plasma frequency and Fermi velocity", "method": {"name": "r²SCAN", "program": "The DFT code and BoltzTraP2 26.3.1", "known_error": "In our tests on 28 metals, its plasma frequencies missed the measured ones by 13% in the median and were mostly too high, most of all in the magnets Fe and FeSn, at 1.7 and 2.6 times the measured."}, "notes": ["BoltzTraP2 interpolated the bands from 143 irreducible k-points. The sums over the Fermi surface are at 300 K, without spin–orbit coupling. The plasma frequency is Drude's, unscreened. All electrons are taken to have one mean free path λ, which isn't calculated. Correlations that make electrons heavier are left out.", "These are the figures of the magnetic order that is given, and can change much with that order.", "The remaining notes are on the crystal's structure and ground state.", "A real form can lie above another if it is made at high pressure or temperature. DFT can also misrank two forms, as r²SCAN puts rutile above anatase, and hcp Co above bcc.", "r²SCAN can give a metal moments that are too large, or that the real one lacks, and can choose the wrong order."], "caution": "The crystal's structure or ground state is in some doubt; see the notes after the results.", "values": {"plasma_frequency_eV": 1.76, "rms_fermi_velocity_1e5_m_per_s": 1.59, "resistivity_times_mean_free_path_1e-16_ohm_m2": 27.5, "lowest_plasma_frequency_eV": 1.49, "highest_plasma_frequency_eV": 2.2, "resistivity_times_mean_free_path_along_best_axis_1e-16_ohm_m2": 18.3, "resistivity_times_mean_free_path_along_worst_axis_1e-16_ohm_m2": 36.5}, "structure": {"cell": {"a": 9.513, "c": 4.906}, "sites": [["V", "4b", 0, 0.5, 0.25], ["V", "16k", 0.0801, 0.2272, 0], ["As", "4a", 0, 0, 0.25], ["As", "8h", 0.1625, 0.6625, 0]], "relaxed_in": "r²SCAN", "starting_structure": "a calculated one from the Materials Project"}, "ground_state": {"method": "r²SCAN", "program": "dft", "energy_above_hull_meV_per_atom": 99, "magnetic_order": "antiferromagnetic"}, "notes_on_the_results": {"notes": ["The plasma frequency is 1.49 eV in the ab plane and 2.20 along c, with a root mean square of 1.76. On their own k-mesh, these sums have 0.65 states per eV and atom at the Fermi level.", "The resistivity times λ is 36.5 × 10⁻¹⁶ Ω m² in the ab plane and 18.3 along c, with a harmonic mean of 27.5.", "The remaining notes are on the crystal's structure and ground state.", "Another structure of this formula, one from the Materials Project in space group Pnma, lies 74 meV per atom below the crystal."]}, "run_times": {"this_property": ["r²SCAN single point with band energies, 3 runs (16 atoms, 384 k-points, spin-polarised): from 33 s (bands at 50 k-points) to 75 s (bands at 320 k-points) on 16 vCPUs (AMD EPYC), summing to 2.4 min.", "BoltzTraP2, band interpolation and Boltzmann transport, 2 runs (16 atoms, 18 bands): 7 s (50 irreducible k-points) and 7 s (143 irreducible k-points) on 4 vCPUs (AMD EPYC).", "Together these used 39 vCPU-minutes."]}}